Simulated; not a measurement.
{"formula": "Bi2MoO6", "space_group": "P2_1/c", "property": "the electronic and static permittivities, Born charges and optical vibrations at Γ", "method": {"name": "the dielectric response, starting from the crystal as relaxed in HSEsol", "program": "our DFT code", "in_general": "Perturbation theory gives the electronic permittivity and, except in most magnets, the Born charges. Where it can't take the ground state's functional, another stands in. Harmonic vibrations give the ions' part. Against measurements, r²SCAN's electronic permittivity was typically 5% off (HSE06's 2%), at worst 31% high or 66% low, and the top frequency 3%. Across 120 crystals, r²SCAN's static permittivity was typically 4% off below 20, and 21% above. Our DFT code gives the electrons' response and force constants. A repeat uses VASP. Our own scripts take slopes where runs give only forces or Berry phases, impose symmetry and sum rules, find the modes, and apply Gonze and Lee's formulas."}, "values": {"electronic_permittivity": null, "static_permittivity": null, "refractive_index": null, "birefringence": null, "lowest_optical_vibration_at_Γ_in_cm⁻¹": null, "highest_vibration_at_Γ_without_the_longitudinal_shift_in_cm⁻¹": null, "highest_vibration_at_Γ_with_the_longitudinal_shift_in_cm⁻¹": null}, "structure": {"cell": {"a": 17.122, "b": 22.329, "c": 5.562, "beta": 90.63}, "sites": [["Bi", "4e", 0.0728, 0.1931, 0.0273], ["Bi", "4e", 0.0901, 0.6908, 0.0696], ["Bi", "4e", 0.0902, 0.57, 0.494], ["Bi", "4e", 0.2411, 0.5699, 0.9992], ["Bi", "4e", 0.2422, 0.1956, 0.5038], ["Bi", "4e", 0.2429, 0.6884, 0.5659], ["Bi", "4e", 0.4067, 0.6948, 0.978], ["Bi", "4e", 0.4113, 0.0644, 0.498], ["Mo", "4e", 0.0842, 0.0682, 0.5055], ["Mo", "4e", 0.2696, 0.0608, 0.008], ["Mo", "4e", 0.4163, 0.1833, 0.0175], ["Mo", "4e", 0.4155, 0.5548, 0.4998], ["O", "4e", 0.014, 0.0928, 0.7093], ["O", "4e", 0.0158, 0.2475, 0.2881], ["O", "4e", 0.0352, 0.0424, 0.2536], ["O", "4e", 0.0429, 0.655, 0.4072], ["O", "4e", 0.1379, 0.0083, 0.6226], ["O", "4e", 0.1381, 0.1337, 0.4201], ["O", "4e", 0.1658, 0.6151, 0.7443], ["O", "4e", 0.1672, 0.7501, 0.2575], ["O", "4e", 0.1712, 0.6162, 0.2447], ["O", "4e", 0.1807, 0.2487, 0.755], ["O", "4e", 0.2065, 0.0083, 0.1229], ["O", "4e", 0.2117, 0.1145, 0.8769], ["O", "4e", 0.2992, 0.6511, 0.9011], ["O", "4e", 0.3138, 0.1, 0.2643], ["O", "4e", 0.3221, 0.0253, 0.7648], ["O", "4e", 0.3404, 0.2285, 0.1269], ["O", "4e", 0.3492, 0.7466, 0.2362], ["O", "4e", 0.3472, 0.6018, 0.3651], ["O", "4e", 0.3668, 0.5064, 0.7101], ["O", "4e", 0.3737, 0.1376, 0.79], ["O", "4e", 0.4594, 0.144, 0.2598], ["O", "4e", 0.4727, 0.5222, 0.269], ["O", "4e", 0.4728, 0.6002, 0.6814], ["O", "4e", 0.4882, 0.227, 0.8892]], "relaxed_in": "HSEsol", "starting_structure": "a measured one from the Crystallography Open Database"}, "notes_on_the_results": {"notes": ["Permittivity: no result. This cell's response would need more memory than we allow."]}, "run_times": {"this_calculation": ["Our DFT code, HSEsol DFPT Γ-point phonons with their ground state, out of memory (144 atoms, 3 k-points): 28 min on 32 vCPUs (Intel Xeon)."]}}